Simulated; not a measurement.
{"formula": "Na2NiZr(P2O7)2", "space_group": "P1", "property": "effective masses", "method": {"name": "r²SCAN+U without spin–orbit coupling or phonons, as the bare bands' conductivity masses, averaged over each edge's carriers at 300 K", "program": "The DFT code and BoltzTraP2 26.3.1"}, "notes": ["A carrier's mass is the harmonic mean over directions.", "The distance to the next band is the least at one k-point, among the states within 0.1 eV of the edge.", "The moments are held in their order, which a real crystal may have lost at 300 K. Another order, even of nearly the same energy, can halve or double a heavy mass.", "Values are capped at 50 mₑ. A heavier mass is only rough, and the interpolation's noise can make it far too light.", "These masses can depend strongly on the U, and with the same U two codes differed by a quarter in one of our tests. Real carriers in such a crystal may hop as small polarons, which are left out.", "The remaining notes are on the crystal's structure and ground state.", "In our tests on oxides of divalent Mn or Ni, the gap in r²SCAN with a U was mostly too narrow, by up to 1.8 eV.", "r²SCAN+U can choose the wrong magnetic order, or give one to a crystal that really has none."], "caution": "Some of these results are doubtful; see the notes after them.", "structure": {"cell": {"a": 6.503, "b": 6.531, "c": 6.903, "alpha": 65.69, "beta": 85.26, "gamma": 81.44}, "sites": [["Na", "1a", 0, 0, 0], ["Na", "1a", 0.2907, 0.3927, 0.6876], ["Ni", "1a", 0.447, 0.6138, 0.0499], ["Zr", "1a", 0.7607, 0.7858, 0.6059], ["P", "1a", 0.242, 0.9383, 0.5735], ["P", "1a", 0.4827, 0.0662, 0.157], ["P", "1a", 0.717, 0.353, 0.4628], ["P", "1a", 0.9728, 0.4944, 0.0592], ["O", "1a", 0.0494, 0.3419, 0.9518], ["O", "1a", 0.077, 0.7949, 0.5624], ["O", "1a", 0.129, 0.6294, 0.0869], ["O", "1a", 0.1623, 0.0977, 0.6713], ["O", "1a", 0.309, 0.077, 0.3348], ["O", "1a", 0.4132, 0.9306, 0.0499], ["O", "1a", 0.4341, 0.7672, 0.6842], ["O", "1a", 0.5017, 0.3101, 0.0126], ["O", "1a", 0.5098, 0.4646, 0.3633], ["O", "1a", 0.6827, 0.9461, 0.2877], ["O", "1a", 0.7116, 0.1058, 0.6158], ["O", "1a", 0.7752, 0.6597, 0.946], ["O", "1a", 0.7942, 0.4839, 0.576], ["O", "1a", 0.8871, 0.3394, 0.2898]], "relaxed_in": "r²SCAN+U (U = 2.4 eV on Ni)", "starting_structure": "a calculated one from the Alexandria database"}, "values": {"electron_mass_mₑ": "over 50", "electron_masses_by_direction_mₑ": {"at 5° from b": "over 50", "at 18° from a": "over 50", "at 18° from the normal to the ab plane": "over 50"}, "electron_density_of_states_mass_mₑ": 19, "effective_density_of_conduction_states_at_300_K_per_cm3": 2.1e+21, "distance_to_the_next_conduction_band_of_its_spin_eV": 0.09, "hole_mass_mₑ": 19, "hole_masses_by_direction_mₑ": {"at 6° from b": 7.8, "at 27° from [101]": 49, "at 19° from [10−1]": "over 50"}, "hole_density_of_states_mass_mₑ": 15, "effective_density_of_valence_states_at_300_K_per_cm3": 1.4e+21, "distance_to_the_next_valence_band_of_its_spin_eV": 0.06}, "ground_state": {"method": "r²SCAN+U", "program": "dft", "energy_above_hull_meV_per_atom": 23, "magnetic_order": "antiferromagnetic"}, "notes_on_the_results": {"notes": ["Electrons: 160 mₑ at 5° from b, 310 at 18° from a and 660 at 18° from the normal to the ab plane, with a harmonic mean of 270. Their density-of-states mass, with all bands and valleys, is 19.2 mₑ. At the edge's own wavevector, the next band of its spin lies 0.09 eV higher. Among the states within 0.1 eV of the edge, that vertical distance is no smaller.", "Holes: 7.80 mₑ at 6° from b, 49.0 at 27° from [101] and 92 at 19° from [10−1], with a harmonic mean of 18.8. Their density-of-states mass, with all bands and valleys, is 14.9 mₑ. At the edge's own wavevector, the next band of its spin lies 0.20 eV lower. Among the states within 0.1 eV of the edge, that vertical distance falls to about 0.06 eV.", "The magnetic cell is twice as large as the crystal's primitive cell. That folds the bands, so the next band can be the same one, brought from another wavevector."], "on_the_method": {"known_error": "We have no test on magnets or on bands as narrow as its electrons' and holes', whose masses depend strongly on the functional and the U, and whose real carriers often hop as small polarons."}}, "run_times": {"this_property": ["r²SCAN+U single point with band energies, 7 runs (44 atoms, 75 k-points, spin-polarised): from 2.6 min (bands at 1 k-point) to 12 min (bands at 260 k-points) on 16 vCPUs (Intel Xeon), summing to 50 min.", "BoltzTraP2, band interpolation and Boltzmann transport (44 atoms, 26 bands, 282 irreducible k-points): 6 s on 4 vCPUs (AMD EPYC).", "Together these used 13 vCPU-hours."]}}